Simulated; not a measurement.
{"formula": "BaCu2GeS4", "space_group": "P3_121", "property": "each d shell's own U and V, and the gap and moments with them", "method": {"name": "linear response for U and V, starting from the crystal as relaxed in r²SCAN", "program": "dft", "settings": {"element": "Cu"}, "run_in": "PBEsol+U+V", "as_run": ["Linear response in the DFT code, in PBEsol, gives this crystal no U. Cu has a full d shell, with every orbital at least 97% filled, and a full shell barely responds to a shift of its levels, so that a U from it would mean nothing."], "in_general": "U, the repulsion within a d shell, and V, that with the ligands' p shells, come from their occupations' response to shifted levels, self-consistently in PBEsol, on the ground state's structure and magnetic order. A U belongs to its functional and orbitals, here the 2+ ions'. Gaps missed measured ones by 0.7 eV on average. A 3d oxide's valence top can be falsely O p, as in LiCoO₂. The DFT code calculates the states, their responses and each U and V. Our own scripts take means, gaps and orbitals' shares from its outputs, and the middle of any V that it gives only as a range."}, "structure": {"cell": {"a": 6.229, "c": 15.446}, "sites": [["Ba", "3a", 0.4318, 0, "1/3"], ["Cu", "6c", 0.0684, 0.4218, 0.4221], ["Ge", "3b", 0.2886, 0, "5/6"], ["S", "6c", 0.0461, 0.5306, 0.0528], ["S", "6c", 0.0944, 0.7632, 0.498]], "relaxed_in": "r²SCAN", "starting_structure": "a measured one from the Crystallography Open Database"}, "values": {"mean_U_by_linear_response_in_eV": null, "mean_V_to_the_ligands_by_linear_response_in_eV": null, "band_gap_by_PBEsol+U+V_in_eV": null, "largest_moment_of_an_atom_by_PBEsol+U+V_in_μB": null, "d_share_of_the_valence-band_top_by_PBEsol+U+V_in_%": null}, "notes_on_the_results": {"notes": ["Linear response in the DFT code, in PBEsol, gives this crystal no U. Cu has a full d shell, with every orbital at least 97% filled, and a full shell barely responds to a shift of its levels, so that a U from it would mean nothing."], "on_the_method": {"caveats": ["It was published in P3₁, but has P3₁21 within 0.1 Å."]}}, "run_times": {"this_calculation": ["PBEsol+U+V ground state (24 atoms, 4 k-points): 3 s on 32 vCPUs (AMD EPYC)."]}}